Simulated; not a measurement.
{"formula": "Ti4NiGe3", "space_group": "I4/mcm", "property": "electric field gradients and quadrupole couplings", "method": {"name": "r²SCAN", "program": "our DFT code", "known_error": "In our tests on 74 crystals, none a known magnet or with a U, 83 quadrupole couplings lay typically 10% from the measured ones, but small ones can be far off, and in four salts with nearly degenerate d orbitals Fe's Mössbauer splittings were mostly 1.6 to 3 times too large."}, "notes": ["The gradients are for atoms at rest. Vzz is the tensor's principal value of largest size. A coupling is the size of eQVzz/h, for the isotope's tabulated quadrupole moment Q (Stone, IAEA, INDC(NDS)-0833, 2021). A site's number counts its element's sites in the structure's order.", "The gradient at Ni is less sure than the known error says. In our repeats of gradients over 0.3 × 10²¹ V/m² that passed our other checks, our DFT code's and VASP's sizes differed by over a quarter at 17 of 48 sites of Ni and 12 of 44 of Ir, against 4% of all others.", "The gradients are those of the magnetic state, whose order, uneven filling of the orbitals or slight distortion can give a site a gradient or an asymmetry that the structure's symmetry forbids. Where it makes a site's atoms differ, the largest is given. An NQR line leaves out the hyperfine field of that order, which would split it.", "The remaining notes are on the crystal's structure and ground state.", "r²SCAN can give a metal moments that are too large, or that the real one lacks, and can choose the wrong order."], "caution": "Some of these results are doubtful; see the notes after them.", "values": {"sites": {"Ti": {"Vzz_1e21_V_per_m2": -1.04, "asymmetry": 0.53, "Vzz_axis": "at right angles to c", "isotope": "49Ti", "quadrupole_coupling_size_MHz": 6.21, "highest_NQR_line_MHz": 1.29}, "Ni": {"Vzz_1e21_V_per_m2": -2.66, "asymmetry": 0.0, "isotope": "61Ni", "quadrupole_coupling_size_MHz": 10.4, "highest_NQR_line_MHz": 5.21}, "Ge1": {"Vzz_1e21_V_per_m2": 10.5, "asymmetry": 0.0, "isotope": "73Ge", "quadrupole_coupling_size_MHz": 49.9, "highest_NQR_line_MHz": 8.32}, "Ge2": {"Vzz_1e21_V_per_m2": -4.27, "asymmetry": 1.0, "isotope": "73Ge", "quadrupole_coupling_size_MHz": 20.2, "highest_NQR_line_MHz": 3.08}}}, "structure": {"cell": {"a": 9.85, "c": 4.958}, "sites": [["Ti", "16k", 0.0843, 0.2218, 0], ["Ni", "4b", 0, 0.5, 0.25], ["Ge", "4a", 0, 0, 0.25], ["Ge", "8h", 0.1506, 0.6506, 0]], "relaxed_in": "r²SCAN", "starting_structure": "a calculated one from the Alexandria database"}, "ground_state": {"method": "r²SCAN", "program": "our DFT code", "energy_above_hull_meV_per_atom": 103, "magnetic_order": "ferromagnetic", "kind_of_order_is_decided_in_this_method": false}, "notes_on_the_results": {"notes": ["At Ni, Ge1 and Ge2, a coarser mesh of k-points may change the gradient by up to a quarter, or by 0.04 × 10²¹ V/m² where it is small.", "Where the asymmetry is near 1, Vzz's sign and axis say little.", "The remaining notes are on the crystal's structure and ground state.", "The magnetic order is undecided, since the lowest states are too close to rank with confidence."]}, "run_times": {"this_property": ["Our DFT code, r²SCAN single point with electric field gradients, 2 runs (16 atoms, spin-polarised): 64 s (360 k-points) and 2.9 min (1,029 k-points) on 16 vCPUs (Intel Xeon)."]}}